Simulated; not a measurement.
{"formula": "VP2O4Cl7", "space_group": "P-1", "property": "effective masses", "method": {"name": "r²SCAN+rVV10 without spin–orbit coupling or phonons, as the bare bands' conductivity masses, averaged over each edge's carriers at 300 K", "program": "The DFT code and BoltzTraP2 26.3.1"}, "notes": ["A carrier's mass is the harmonic mean over directions.", "The distance to the next band is the least at one k-point, among the states within 0.1 eV of the edge.", "A density-of-states mass gives the effective density of states at 300 K, and can lie under the conductivity mass where a band isn't parabolic.", "Values are capped at 50 mₑ. A heavier mass is only rough, and the interpolation's noise can make it far too light.", "Coordinates of k are in the reciprocal axes of the conventional cell.", "The remaining notes are on the crystal's structure and ground state.", "In a crystal of molecules, the gap in r²SCAN+rVV10 was typically 35 to 45% narrower than by G₀W₀ in our tests."], "values": {"electron_mass_mₑ": 12, "electron_masses_by_direction_mₑ": {"along c": 4.6, "at 14° from a": 49, "normal to the ac plane": "over 50"}, "electron_density_of_states_mass_mₑ": 11, "effective_density_of_conduction_states_at_300_K_per_cm3": 9e+20, "conduction_bottom_at": "Γ", "distance_to_the_next_conduction_band_eV": 0.02, "hole_mass_mₑ": 28, "hole_masses_by_direction_mₑ": {"at 17° from [101]": 17, "at 19° from [011]": 30, "at 9° from [11−1]": "over 50"}, "hole_density_of_states_mass_mₑ": 13, "effective_density_of_valence_states_at_300_K_per_cm3": 1.2e+21, "valence_top_at": "zone-boundary point k = (−0.5, 0.5, 0.5)", "distance_to_the_next_valence_band_eV": 0.0}, "structure": {"cell": {"a": 7.955, "b": 8.156, "c": 10.137, "alpha": 94.76, "beta": 103.22, "gamma": 106.36}, "sites": [["V", "2i", 0.1046, 0.1596, 0.3094], ["P", "2i", 0.1747, 0.8542, 0.4925], ["P", "2i", 0.2881, 0.2483, 0.82], ["O", "2i", 0.0134, 0.7884, 0.5481], ["O", "2i", 0.145, 0.0991, 0.7316], ["O", "2i", 0.2033, 0.0248, 0.4419], ["O", "2i", 0.2724, 0.326, 0.3524], ["Cl", "2i", 0.0884, 0.7474, 0.8374], ["Cl", "2i", 0.1568, 0.6693, 0.344], ["Cl", "2i", 0.1809, 0.0194, 0.1478], ["Cl", "2i", 0.2064, 0.372, 0.9573], ["Cl", "2i", 0.4023, 0.8716, 0.6327], ["Cl", "2i", 0.3939, 0.425, 0.7138], ["Cl", "2i", 0.4975, 0.1882, 0.9291]], "relaxed_in": "r²SCAN+rVV10", "starting_structure": "a calculated one from the Materials Project"}, "ground_state": {"method": "r²SCAN+rVV10", "program": "dft", "energy_above_hull_meV_per_atom": 0, "magnetic_order": "none"}, "notes_on_the_results": {"notes": ["Electrons, whose edge lies at Γ: 4.57 mₑ along c, 48.6 at 14° from a and 700 normal to the ac plane, with a harmonic mean of 12.4. Their density-of-states mass, with all bands and valleys, is 10.9 mₑ. At the edge's own wavevector, the next band lies 0.16 eV higher. Among the states within 0.1 eV of the edge, that vertical distance falls to about 0.02 eV.", "Holes, whose edge lies at the zone-boundary point k = (−0.5, 0.5, 0.5): 17.2 mₑ at 17° from [101], 30.3 at 19° from [011] and 68 at 9° from [11−1], with a harmonic mean of 28.4. Their density-of-states mass, with all bands and valleys, is 13.1 mₑ. At the edge's own wavevector, the next band lies 0.07 eV lower. Among the states within 0.1 eV of the edge, that vertical distance falls to zero."], "on_the_method": {"known_error": "We have no test on crystals of molecules or on bands as narrow as its electrons' and holes', whose masses depend strongly on the functional, and whose real carriers often hop as small polarons."}}, "run_times": {"this_property": ["r²SCAN+rVV10 single point with band energies, 4 runs (28 atoms, 18 k-points): from 23 s (bands at 51 k-points) to 2.9 min (bands at 320 k-points) on 16 vCPUs (Intel Xeon), summing to 5.4 min.", "BoltzTraP2, band interpolation and Boltzmann transport (28 atoms, 8 bands, 320 irreducible k-points): 3 s on 4 vCPUs (AMD EPYC).", "Together these used 87 vCPU-minutes."]}}